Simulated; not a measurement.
{"formula": "CaAuF5", "space_group": "P-1", "property": "refractive index and optical absorption", "method": {"name": "r²SCAN by independent particles, moved to HSE06's gap, without excitons, local fields, phonons or spin–orbit coupling", "program": "dft", "known_error": "In our tests on 54 crystals with direct gaps over 1.2 eV, it missed the refractive index measured below the gap by 3% on average, while Abbe numbers were about a quarter too high, and absorption near the edge was often only half the measured."}, "notes": ["If p, d or f levels of Au form a band edge, spin–orbit coupling mixes them, which can brighten a weak or forbidden transition, though not one that parity forbids, and can shrink the spread between polarisations.", "If this gap lies between the filled and the empty d levels of Au, excitations within that shell can absorb light far below it.", "The onsets share the error of HSE06's gap. In our one test on a compound with trivalent Cu, Ag or Au, the mixed-valent AgO, HSE06's gap was a few tenths of an eV narrower than the measured one, though it often overstates other metals' gaps between d levels.", "Coordinates of k are in the reciprocal axes of the conventional cell.", "The remaining notes are on the crystal's structure and ground state.", "In our tests on compounds of Rh, Ir, Pd, Pt or Au with oxygen or a halogen, the gap in r²SCAN was typically 30 to 50% narrower than HSE06's, which may itself be too wide.", "With spin–orbit coupling a gap in r²SCAN is usually too narrow, so it needn't be nearer the real one than the gap without."], "structure": {"cell": {"a": 4.29, "b": 5.083, "c": 5.957, "alpha": 93.4, "beta": 101.71, "gamma": 109.5}, "sites": [["Ca", "1a", 0, 0, 0], ["Au", "1g", 0, 0.5, 0.5], ["F", "1d", 0.5, 0, 0], ["F", "2i", 0.1045, 0.3839, 0.7992], ["F", "2i", 0.2023, 0.2574, 0.3706]], "relaxed_in": "r²SCAN", "starting_structure": "a calculated one, made by putting other elements into a structure from the Materials Project or the Crystallography Open Database and relaxing it with the learned potential PET-OMat"}, "values": {"refractive_index_at_long_wavelengths": 1.54, "electronic_permittivity": 2.37, "refractive_index_at_589_nm": 1.56, "refractive_index_at_589_nm_by_polarisation": {"at 52° from a": 1.42, "at 41° from c": 1.61, "at 45° from a": 1.63}, "birefringence_at_long_wavelengths": 0.185, "birefringence_at_589_nm": 0.201, "abbe_number": 45, "onset_of_direct_absorption_at_1_per_μm_eV": 4.76, "onset_above_band_gap_eV": 0.12, "onset_of_direct_absorption_at_10_per_μm_eV": 5.82, "direct_absorption_at_589_nm_per_μm": 0, "efficiency_of_an_ideal_solar_cell_0.5_μm_thick_by_direct_absorption_percent": 0.0}, "ground_state": {"method": "r²SCAN", "program": "dft", "energy_above_hull_meV_per_atom": 68, "magnetic_order": "none"}, "notes_on_the_results": {"notes": ["Every transition is moved up by 1.67 eV, which makes the least direct gap 4.71 eV, as in HSE06. The band gap in HSE06 is 4.63 eV, and without phonons nothing is absorbed between the two.", "The transition across r²SCAN's least direct gap, at the zone-boundary point k = (−0.5, 0.5, 0.5), is forbidden or nearly so: its Kane energy 2|p|²/m is under 0.01 eV. No transition at that point up to 3.0 eV higher has a mean Kane energy of 1 eV.", "Some polarisation reaches 1 per μm at 4.73 eV, and at 4.94 eV all of them do, a spread of 0.21 eV. The first polarisation lies at 25° from c and the last at 43° from a, 81° apart.", "Up to 12 eV, the mean ε₂, smoothed by 0.1 eV, has 5 peaks, of which the lowest in energy and the most prominent are 0.43 at 5.1 eV, 1.2 at 6.9 eV, 10 at 8.1 eV and 2.6 at 11.7 eV.", "In hindsight, the test on AgO probably shows no error of HSE06's."]}, "run_times": {"this_property": ["HSE06 single point with band energies (7 atoms, 90 k-points, bands at 8 k-points): 18 s on 16 vCPUs (AMD EPYC).", "r²SCAN single point with independent-particle optics, 2 runs (7 atoms, 160 k-points): 16 s (1 k-point for the optics, 18 empty bands) and 6.1 min (30 empty bands, k·p interpolation between the k-points) on 4 vCPUs (AMD EPYC).", "Together these used 30 vCPU-minutes."]}}